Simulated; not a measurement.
{"material": "Mo on AlN(000-1)", "family": "contacts to nitride semiconductors", "design": {"semiconductor": "AlN", "face": "(000-1)", "contact": "Mo"}, "name": "Mo on AlN(000-1)", "semiconductor": "AlN", "semiconductor_face": "(000-1)", "contact": "Mo", "contact_structure": "bcc", "contact_space_group": "Im-3m", "spin": "none, so any magnetic order is left out", "terminating_element": null, "segregated_element": null, "method": "Periodic cells of alternating semiconductor and contact, each with two interfaces and its own orientation of the contact, which takes the strain. The learned potential PET-MAD chose each cell's endings and arrangement. Our DFT code then relaxed all but the semiconductor's middle in r²SCAN (PAW, 480 eV). A barrier joins r²SCAN's Fermi level to the bulk's HSE06 band edges through the electrostatic potential in that middle, with spin–orbit coupling in the valence edge. It is the named face's, and the interface energy is the mean of that face's and the opposite one's. The interface energy is against the bulk semiconductor and the strained contact, whose strain energy is the learned potential's, at the chemical potentials given, which are in the middle of any range that is left free, and against the pure element for any added atoms. That with no reservoir has each cell at the potentials that favour it least, of those that the two crystals allow. A relaxation has settled once its forces are under 0.12 eV/Å and the next step promises under 0.03 eV, or once they are under 0.35 eV/Å and two steps have gained under 0.03 eV.", "check_against_measurements": {"summary": "This method failed its comparison with measurements on such contacts. Against published electron barriers of 13 contacts on GaN and AlN, it was 1.16 eV off (root mean square), though studies of n-type and p-type layers differ by more than that among themselves. Within one study, the difference between two contacts was 1.00 eV off, which is worse than the 0.42 eV of predicting none. AlGaN₂, BN, most compounds and interface energies are unchecked. That comparison came before the search was made to favour stoichiometric faces, and a rerun of most of its cases was still worse than predicting none. The calculated gaps of GaN and AlN are 3.15 and 5.61 eV, against a measured 3.43 (Liu et al., MRS Proceedings) and 6.02 (Physical Review B 82, 075208, 2010). So these values are this method's, and aren't known to be a real contact's.", "properties": {}}, "notes": ["on this polar face the barrier is rough, as the potential's slope in the semiconductor's middle is followed in a straight line to the face", "every interface is clean and at 0 K; the search lets the outer 3 to 4 Å of each crystal mix, which for a reactive metal can take up most or all of the contact, as that may be only 11 Å thick", "the search is short and can miss the lowest arrangement, and the barriers have no image lowering or band bending", "the k-mesh is shifted to leave out the zone's centre, so states at a band's very edge aren't sampled; a negative barrier means that the Fermi level lies in the band, and its size is rough", "VASP supplied the band edges' small steps from the k-mesh to the true extrema, and the spin–orbit shift", "in choosing the cells, any more or less N than a stoichiometric face has was priced at whichever end of the semiconductor's range of chemical potentials favours it least", "the search could add or remove outer atoms, so the element that meets the contact needn't be the one that usually ends this face"], "electron_barrier_eV": 2.62, "hole_barrier_eV": 2.99, "hse06_band_gap_eV": 5.61, "interface_energy_J_per_m2": 2.92, "interface_energy_with_no_reservoir_J_per_m2": 2.92, "values_are": "means over the cells", "cells_without_a_result": 0, "barrier_standard_error_eV": 0.17, "barrier_standard_error_is": "from these cells' scatter", "chemical_potentials_against_the_elements_eV": {"Al": -1.63, "N": -1.63, "Mo": 0.0}, "cells": [{"contact_face": "(110)", "contact_strains_percent": [5.6, -1.4], "area_angstrom2": 58.5, "formula": "Al63Mo48N63", "electron_barrier_eV": 2.71, "hole_barrier_eV": 2.89, "interface_energy_J_per_m2": 2.77, "rough_electron_barrier_at_the_opposite_face_eV": 2.74, "k_mesh": [6, 4, 1], "largest_force_eV_per_angstrom": 0.072, "relaxation_settled": true, "thickest_mixed_layer_angstrom": 0.0, "contact_atoms": 48, "contact_atoms_over_3.6_angstrom_from_the_semiconductors": 32, "structure_from_the_learned_potential": {"lattice_angstrom": [[4.659, 2.69, 0.0], [-7.765, 8.069, 0.0], [-2.208, 4.4, 35.882]], "species": ["Mo", "Mo", "Mo", "Mo", "Mo", "Mo", "Mo", "Mo", "Mo", "Mo", "Mo", "Mo", "Mo", "Mo", "Mo", "Mo", "Al", "Al", "Al", "Al", "Al", "Al", "Al", "N", "N", "N", "N", "N", "N", "N", "Al", "Al", "Al", "Al", "Al", "Al", "Al", "N", "N", "N", "N", "N", "N", "N", "Al", "Al", "Al", "Al", "Al", "Al", "Al", "N", "N", "N", "N", "N", "N", "N", "Al", "Al", "Al", "Al", "Al", "Al", "Al", "N", "N", "N", "N", "N", "N", "N", "Al", "Al", "Al", "Al", "Al", "Al", "Al", "N", "N", "N", "N", "N", "N", "N", "Al", "Al", "Al", "Al", "Al", "Al", "Al", "N", "N", "N", "N", "N", "N", "N", "Al", "Al", "Al", "Al", "Al", "Al", "Al", "N", "N", "N", "N", "N", "N", "N", "Al", "Al", "Al", "Al", "Al", "Al", "Al", "N", "N", "N", "N", "N", "N", "N", "Al", "Al", "Al", "Al", "Al", "Al", "Al", "N", "N", "N", "N", "N", "N", "N", "Mo", "Mo", "Mo", "Mo", "Mo", "Mo", "Mo", "Mo", "Mo", "Mo", "Mo", "Mo", "Mo", "Mo", "Mo", "Mo", "Mo", "Mo", "Mo", "Mo", "Mo", "Mo", "Mo", "Mo", "Mo", "Mo", "Mo", "Mo", "Mo", "Mo", "Mo", "Mo"], "cartesian_positions_angstrom": [[-5.103, 7.703, -14.865], [-3.787, 10.077, -14.853], [-1.793, 8.04, -14.817], [0.64, 1.689, -14.801], [1.995, 4.044, -14.744], [-3.168, 5.695, -14.743], [-1.282, 3.695, -14.692], [0.105, 6.036, -14.687], [-6.686, 7.569, -12.756], [2.344, 1.778, -12.74], [-3.366, 7.982, -12.701], [-1.054, 1.391, -12.632], [-4.764, 5.651, -12.604], [-1.537, 5.951, -12.527], [0.288, 3.753, -12.509], [-2.968, 3.51, -12.489], [-1.637, 8.063, -10.297], [-3.139, 5.396, -10.285], [-4.747, 8.047, -10.293], [0.025, 5.423, -10.267], [4.637, 2.677, -10.263], [-1.496, 2.728, -10.247], [1.606, 2.708, -10.243], [-1.57, 6.262, -9.702], [-3.077, 3.605, -9.69], [-4.714, 6.241, -9.69], [0.053, 3.63, -9.684], [-3.17, 8.939, -9.66], [3.14, 3.625, -9.638], [1.53, 0.905, -9.639], [-1.559, 6.274, -7.756], [-3.095, 3.594, -7.748], [-4.678, 6.264, -7.751], [0.021, 3.601, -7.743], [-3.126, 8.952, -7.738], [3.123, 3.597, -7.724], [1.55, 0.894, -7.728], [0.006, 5.393, -7.192], [-3.111, 5.382, -7.191], [-1.539, 2.708, -7.184], [-1.565, 8.058, -7.182], [1.562, 2.697, -7.176], [-4.67, 8.051, -7.17], [-3.106, 10.748, -7.167], [-4.661, 8.064, -5.26], [-3.108, 5.381, -5.268], [-1.556, 8.066, -5.265], [-1.548, 2.696, -5.263], [0.002, 5.384, -5.267], [0.001, -0.004, -5.257], [1.556, 2.691, -5.26], [1.553, 0.897, -4.686], [-4.662, 6.271, -4.688], [-3.108, 8.962, -4.686], [-3.105, 3.588, -4.692], [-1.554, 6.273, -4.691], [3.108, 3.59, -4.689], [0.003, 3.591, -4.69], [1.553, 0.897, -2.781], [-4.659, 6.276, -2.781], [-3.106, 8.966, -2.781], [-3.106, 3.586, -2.781], [-1.553, 6.276, -2.781], [3.106, 3.586, -2.781], [0.0, 3.586, -2.781], [-4.659, 8.069, -2.193], [-3.106, 5.38, -2.193], [-1.553, 8.069, -2.193], [-1.553, 2.69, -2.193], [0.0, 5.38, -2.193], [0.0, 0.0, -2.193], [1.553, 2.69, -2.193], [-4.659, 8.069, -0.294], [-3.106, 5.38, -0.294], [-1.553, 8.069, -0.294], [-1.553, 2.69, -0.294], [0.0, 5.38, -0.294], [0.0, 0.0, -0.294], [1.553, 2.69, -0.294], [1.553, 0.897, 0.294], [-4.659, 6.276, 0.294], [-3.106, 8.966, 0.294], [-3.106, 3.586, 0.294], [-1.553, 6.276, 0.294], [3.106, 3.586, 0.294], [0.0, 3.586, 0.294], [1.553, 0.897, 2.193], [-4.659, 6.276, 2.193], [-3.106, 8.966, 2.193], [-3.106, 3.586, 2.193], [-1.553, 6.276, 2.193], [3.106, 3.586, 2.193], [0.0, 3.586, 2.193], [-4.659, 8.069, 2.781], [-3.106, 5.38, 2.781], [-1.553, 8.069, 2.781], [-1.553, 2.69, 2.781], [0.0, 5.38, 2.781], [0.0, 0.0, 2.781], [1.553, 2.69, 2.781], [-4.658, 8.07, 4.674], [-3.105, 5.383, 4.676], [-1.552, 8.073, 4.676], [-1.552, 2.687, 4.671], [0.001, 5.38, 4.674], [0.002, -0.002, 4.672], [1.554, 2.686, 4.672], [1.552, 0.892, 5.289], [-4.661, 6.283, 5.283], [-3.109, 8.97, 5.289], [-3.102, 3.585, 5.27], [-1.552, 6.281, 5.272], [3.108, 3.58, 5.28], [0.002, 3.581, 5.274], [-0.001, 3.582, 7.16], [-3.106, 3.587, 7.158], [3.108, 3.579, 7.164], [-1.555, 6.283, 7.162], [-6.208, 8.96, 7.177], [-4.66, 6.284, 7.175], [-3.106, 8.97, 7.179], [-0.0, 5.374, 7.747], [-3.108, 5.382, 7.751], [-1.55, 2.672, 7.77], [-1.558, 8.081, 7.781], [1.558, 2.679, 7.786], [-4.655, 8.082, 7.817], [0.002, 0.004, 7.818], [-0.003, 5.383, 9.63], [-3.108, 5.384, 9.638], [-1.573, 2.694, 9.645], [1.512, 2.699, 9.652], [-1.543, 8.077, 9.668], [4.631, 2.707, 9.692], [-4.654, 8.081, 9.702], [-1.553, 6.271, 10.172], [-3.108, 3.589, 10.171], [-0.02, 3.586, 10.216], [-4.649, 6.277, 10.235], [3.067, 3.559, 10.338], [-3.073, 8.993, 10.348], [1.556, 0.902, 10.362], [-1.526, 6.123, 12.254], [2.328, 2.047, 12.25], [-2.999, 3.695, 12.259], [-6.703, 7.754, 12.266], [0.28, 4.015, 12.312], [-4.737, 5.753, 12.323], [-1.057, 1.672, 12.338], [-3.334, 8.1, 12.356], [-3.729, 10.274, 14.415], [-5.112, 7.921, 14.428], [0.752, 1.866, 14.415], [2.092, 4.224, 14.438], [-1.229, 3.901, 14.452], [-1.814, 8.248, 14.468], [0.123, 6.233, 14.483], [-3.177, 5.882, 14.482], [-3.472, 8.095, 16.677], [-4.826, 5.747, 16.688], [2.367, 2.028, 16.649], [-6.767, 7.75, 16.658], [0.414, 4.038, 16.675], [-0.932, 1.689, 16.658], [-1.53, 6.075, 16.684], [-2.891, 3.708, 16.681], [-5.118, 7.925, 18.911], [-1.833, 8.276, 18.91], [0.739, 1.836, 18.879], [-3.741, 10.256, 18.897], [-1.22, 3.882, 18.864], [2.097, 4.199, 18.864], [-3.193, 5.925, 18.897], [0.119, 6.252, 18.878]]}, "structure_relaxed_in_r2scan": {"lattice_angstrom": [[4.659, 2.69, 0.0], [-7.765, 8.069, 0.0], [-2.217, 4.429, 35.968]], "species": ["Mo", "Mo", "Mo", "Mo", "Mo", "Mo", "Mo", "Mo", "Mo", "Mo", "Mo", "Mo", "Mo", "Mo", "Mo", "Mo", "Al", "Al", "Al", "Al", "Al", "Al", "Al", "N", "N", "N", "N", "N", "N", "N", "Al", "Al", "Al", "Al", "Al", "Al", "Al", "N", "N", "N", "N", "N", "N", "N", "Al", "Al", "Al", "Al", "Al", "Al", "Al", "N", "N", "N", "N", "N", "N", "N", "Al", "Al", "Al", "Al", "Al", "Al", "Al", "N", "N", "N", "N", "N", "N", "N", "Al", "Al", "Al", "Al", "Al", "Al", "Al", "N", "N", "N", "N", "N", "N", "N", "Al", "Al", "Al", "Al", "Al", "Al", "Al", "N", "N", "N", "N", "N", "N", "N", "Al", "Al", "Al", "Al", "Al", "Al", "Al", "N", "N", "N", "N", "N", "N", "N", "Al", "Al", "Al", "Al", "Al", "Al", "Al", "N", "N", "N", "N", "N", "N", "N", "Al", "Al", "Al", "Al", "Al", "Al", "Al", "N", "N", "N", "N", "N", "N", "N", "Mo", "Mo", "Mo", "Mo", "Mo", "Mo", "Mo", "Mo", "Mo", "Mo", "Mo", "Mo", "Mo", "Mo", "Mo", "Mo", "Mo", "Mo", "Mo", "Mo", "Mo", "Mo", "Mo", "Mo", "Mo", "Mo", "Mo", "Mo", "Mo", "Mo", "Mo", "Mo"], "cartesian_positions_angstrom": [[-5.116, 7.704, -14.958], [-3.795, 10.059, -14.939], [-1.798, 8.054, -14.928], [0.648, 1.658, -14.898], [2.015, 4.02, -14.857], [-3.158, 5.712, -14.876], [-1.26, 3.687, -14.831], [0.125, 6.048, -14.836], [-6.725, 7.546, -12.832], [2.317, 1.778, -12.808], [-3.399, 7.941, -12.794], [-1.055, 1.427, -12.728], [-4.786, 5.613, -12.729], [-1.54, 5.925, -12.669], [0.302, 3.799, -12.66], [-2.955, 3.51, -12.637], [-1.621, 8.059, -10.33], [-3.138, 5.392, -10.324], [-4.726, 8.055, -10.309], [0.01, 5.41, -10.301], [4.642, 2.687, -10.283], [-1.516, 2.721, -10.278], [1.584, 2.706, -10.271], [-1.573, 6.269, -9.692], [-3.092, 3.603, -9.689], [-4.707, 6.255, -9.686], [0.033, 3.618, -9.673], [-3.152, 8.951, -9.66], [3.125, 3.617, -9.645], [1.536, 0.906, -9.636], [-1.56, 6.275, -7.779], [-3.099, 3.594, -7.775], [-4.675, 6.267, -7.776], [0.016, 3.598, -7.764], [-3.119, 8.956, -7.761], [3.12, 3.595, -7.75], [1.554, 0.896, -7.747], [0.003, 5.391, -7.184], [-3.111, 5.381, -7.184], [-1.544, 2.705, -7.177], [-1.562, 8.06, -7.175], [1.561, 2.697, -7.168], [-4.665, 8.056, -7.166], [-3.105, 10.752, -7.163], [-4.66, 8.064, -5.269], [-3.108, 5.38, -5.278], [-1.555, 8.066, -5.274], [-1.55, 2.696, -5.273], [0.001, 5.384, -5.277], [0.001, -0.003, -5.266], [1.556, 2.693, -5.268], [1.554, 0.898, -4.68], [-4.661, 6.272, -4.68], [-3.107, 8.963, -4.679], [-3.106, 3.588, -4.684], [-1.554, 6.274, -4.683], [3.108, 3.591, -4.681], [0.002, 3.591, -4.682], [1.553, 0.897, -2.781], [-4.659, 6.276, -2.781], [-3.106, 8.966, -2.781], [-3.106, 3.586, -2.781], [-1.553, 6.276, -2.781], [3.106, 3.586, -2.781], [0.0, 3.586, -2.781], [-4.659, 8.069, -2.193], [-3.106, 5.38, -2.193], [-1.553, 8.069, -2.193], [-1.553, 2.69, -2.193], [0.0, 5.38, -2.193], [0.0, 0.0, -2.193], [1.553, 2.69, -2.193], [-4.659, 8.069, -0.294], [-3.106, 5.38, -0.294], [-1.553, 8.069, -0.294], [-1.553, 2.69, -0.294], [0.0, 5.38, -0.294], [0.0, 0.0, -0.294], [1.553, 2.69, -0.294], [1.553, 0.897, 0.294], [-4.659, 6.276, 0.294], [-3.106, 8.966, 0.294], [-3.106, 3.586, 0.294], [-1.553, 6.276, 0.294], [3.106, 3.586, 0.294], [0.0, 3.586, 0.294], [1.553, 0.897, 2.193], [-4.659, 6.276, 2.193], [-3.106, 8.966, 2.193], [-3.106, 3.586, 2.193], [-1.553, 6.276, 2.193], [3.106, 3.586, 2.193], [0.0, 3.586, 2.193], [-4.659, 8.069, 2.781], [-3.106, 5.38, 2.781], [-1.553, 8.069, 2.781], [-1.553, 2.69, 2.781], [0.0, 5.38, 2.781], [0.0, 0.0, 2.781], [1.553, 2.69, 2.781], [-4.661, 8.068, 4.681], [-3.107, 5.381, 4.682], [-1.556, 8.071, 4.683], [-1.55, 2.687, 4.68], [0.002, 5.378, 4.682], [-0.0, -0.003, 4.679], [1.555, 2.686, 4.68], [1.55, 0.893, 5.28], [-4.663, 6.28, 5.271], [-3.112, 8.968, 5.278], [-3.1, 3.584, 5.261], [-1.552, 6.278, 5.26], [3.108, 3.58, 5.275], [0.006, 3.58, 5.268], [0.007, 3.583, 7.167], [-3.1, 3.586, 7.16], [3.114, 3.58, 7.173], [-1.556, 6.277, 7.16], [-6.211, 8.958, 7.179], [-4.666, 6.276, 7.175], [-3.113, 8.964, 7.181], [0.004, 5.378, 7.724], [-3.11, 5.38, 7.728], [-1.543, 2.678, 7.752], [-1.565, 8.071, 7.751], [1.565, 2.679, 7.774], [-4.666, 8.072, 7.786], [0.004, -0.002, 7.798], [0.01, 5.409, 9.624], [-3.11, 5.384, 9.634], [-1.547, 2.716, 9.653], [1.541, 2.711, 9.664], [-1.572, 8.056, 9.66], [4.64, 2.697, 9.702], [-4.676, 8.058, 9.696], [-1.556, 6.26, 10.156], [-3.095, 3.602, 10.158], [0.014, 3.623, 10.196], [-4.676, 6.245, 10.195], [3.104, 3.598, 10.31], [-3.112, 8.956, 10.289], [1.555, 0.905, 10.348], [-1.538, 6.148, 12.261], [2.299, 2.063, 12.324], [-3.019, 3.694, 12.265], [-6.644, 7.818, 12.348], [0.223, 3.989, 12.293], [-4.713, 5.843, 12.301], [-1.125, 1.653, 12.383], [-3.284, 8.182, 12.366], [-3.743, 10.3, 14.473], [-5.105, 7.958, 14.459], [0.711, 1.894, 14.471], [2.049, 4.245, 14.478], [-1.255, 3.917, 14.481], [-1.799, 8.278, 14.487], [0.112, 6.259, 14.486], [-3.17, 5.918, 14.495], [-3.446, 8.119, 16.674], [-4.81, 5.772, 16.67], [2.359, 2.05, 16.657], [-6.751, 7.776, 16.665], [0.383, 4.068, 16.663], [-0.959, 1.712, 16.655], [-1.53, 6.104, 16.667], [-2.907, 3.736, 16.666], [-5.124, 7.943, 18.899], [-1.832, 8.289, 18.894], [0.721, 1.876, 18.872], [-3.753, 10.288, 18.889], [-1.233, 3.907, 18.85], [2.077, 4.235, 18.854], [-3.195, 5.936, 18.884], [0.112, 6.271, 18.869]]}}, {"contact_face": "(110)", "contact_strains_percent": [0.6, -1.4], "area_angstrom2": 41.8, "formula": "Al45Mo36N45", "electron_barrier_eV": 2.14, "hole_barrier_eV": 3.47, "interface_energy_J_per_m2": 3.04, "rough_electron_barrier_at_the_opposite_face_eV": 3.1, "k_mesh": [6, 4, 1], "largest_force_eV_per_angstrom": 0.062, "relaxation_settled": true, "thickest_mixed_layer_angstrom": 0.0, "contact_atoms": 36, "contact_atoms_over_3.6_angstrom_from_the_semiconductors": 24, "structure_from_the_learned_potential": {"lattice_angstrom": [[4.659, 2.69, 0.0], [-6.212, 5.38, 0.0], [-0.45, 1.516, 36.275]], "species": ["Mo", "Mo", "Mo", "Mo", "Mo", "Mo", "Mo", "Mo", "Mo", "Mo", "Mo", "Mo", "Al", "Al", "Al", "Al", "Al", "N", "N", "N", "N", "N", "Al", "Al", "Al", "Al", "Al", "N", "N", "N", "N", "N", "Al", "Al", "Al", "Al", "Al", "N", "N", "N", "N", "N", "Al", "Al", "Al", "Al", "Al", "N", "N", "N", "N", "N", "Al", "Al", "Al", "Al", "Al", "N", "N", "N", "N", "N", "Al", "Al", "Al", "Al", "Al", "N", "N", "N", "N", "N", "Al", "Al", "Al", "Al", "Al", "N", "N", "N", "N", "N", "Al", "Al", "Al", "Al", "Al", "N", "N", "N", "N", "N", "Al", "Al", "Al", "Al", "Al", "N", "N", "N", "N", "N", "Mo", "Mo", "Mo", "Mo", "Mo", "Mo", "Mo", "Mo", "Mo", "Mo", "Mo", "Mo", "Mo", "Mo", "Mo", "Mo", "Mo", "Mo", "Mo", "Mo", "Mo", "Mo", "Mo", "Mo"], "cartesian_positions_angstrom": [[-0.843, 5.138, -15.077], [-3.193, 3.784, -15.059], [-5.303, 5.584, -15.059], [-2.929, 6.948, -15.054], [-1.108, 1.998, -15.04], [1.215, 3.344, -15.03], [-3.064, 5.361, -12.992], [1.37, 4.958, -12.866], [1.088, 1.68, -12.84], [-0.966, 3.645, -12.836], [-0.749, 6.696, -12.811], [3.372, 3.163, -12.781], [-0.005, 5.361, -10.315], [-6.166, 5.39, -10.302], [-1.586, 2.653, -10.293], [1.548, 2.732, -10.293], [-3.102, 5.369, -10.242], [3.123, 3.566, -9.683], [-1.536, 6.285, -9.684], [-0.031, 3.579, -9.677], [1.563, 0.929, -9.672], [-3.118, 3.566, -9.646], [3.111, 3.581, -7.751], [-1.542, 6.279, -7.754], [-0.012, 3.587, -7.751], [1.554, 0.908, -7.75], [-3.11, 3.576, -7.74], [-3.102, 5.382, -7.19], [1.55, 2.698, -7.18], [-6.206, 5.38, -7.179], [-1.554, 2.682, -7.173], [-0.004, 5.374, -7.169], [-3.104, 5.381, -5.271], [-1.552, 2.687, -5.264], [-0.001, 5.378, -5.262], [0.002, -0.001, -5.266], [1.553, 2.692, -5.267], [1.554, 0.897, -4.687], [-3.106, 3.587, -4.686], [-1.554, 6.276, -4.684], [3.107, 3.584, -4.683], [-0.0, 3.584, -4.682], [1.553, 0.897, -2.781], [-3.106, 3.586, -2.781], [-1.553, 6.276, -2.781], [3.106, 3.586, -2.781], [0.0, 3.586, -2.781], [-3.106, 5.38, -2.193], [-1.553, 2.69, -2.193], [0.0, 5.38, -2.193], [0.0, 0.0, -2.193], [1.553, 2.69, -2.193], [-3.106, 5.38, -0.294], [-1.553, 2.69, -0.294], [0.0, 5.38, -0.294], [0.0, 0.0, -0.294], [1.553, 2.69, -0.294], [1.553, 0.897, 0.294], [-3.106, 3.586, 0.294], [-1.553, 6.276, 0.294], [3.106, 3.586, 0.294], [0.0, 3.586, 0.294], [1.553, 0.897, 2.193], [-3.106, 3.586, 2.193], [-1.553, 6.276, 2.193], [3.106, 3.586, 2.193], [0.0, 3.586, 2.193], [-3.106, 5.38, 2.781], [-1.553, 2.69, 2.781], [0.0, 5.38, 2.781], [0.0, 0.0, 2.781], [1.553, 2.69, 2.781], [-3.102, 5.38, 4.669], [-1.553, 2.689, 4.669], [0.001, 5.379, 4.668], [-0.001, -0.0, 4.676], [1.554, 2.693, 4.669], [1.557, 0.899, 5.27], [-3.106, 3.585, 5.282], [-1.549, 6.271, 5.288], [3.101, 3.59, 5.291], [-0.003, 3.586, 5.287], [1.55, 0.898, 7.144], [-3.104, 3.584, 7.159], [-0.003, 3.586, 7.168], [-1.542, 6.276, 7.174], [3.098, 3.59, 7.18], [0.007, 0.009, 7.746], [-3.113, 5.373, 7.776], [1.531, 2.681, 7.794], [-1.557, 2.708, 7.812], [0.024, 5.37, 7.813], [0.005, 0.002, 9.621], [-3.07, 5.407, 9.63], [1.551, 2.675, 9.666], [-1.563, 2.666, 9.684], [-0.0, 5.397, 9.688], [-1.535, 6.305, 10.149], [3.099, 3.556, 10.159], [-4.656, 6.252, 10.312], [-0.028, 3.574, 10.416], [-3.081, 3.613, 10.445], [0.612, 1.735, 12.202], [-3.786, 5.176, 12.239], [-1.388, 6.59, 12.265], [0.763, 4.788, 12.279], [2.921, 3.121, 12.281], [-1.563, 3.545, 12.32], [-1.67, 1.967, 14.428], [-1.469, 5.066, 14.426], [-3.51, 6.861, 14.463], [-5.845, 5.547, 14.467], [0.673, 3.287, 14.47], [-3.817, 3.725, 14.492], [0.494, 1.723, 16.706], [-3.639, 5.303, 16.705], [-1.566, 3.515, 16.714], [2.833, 3.059, 16.727], [-1.322, 6.657, 16.729], [0.756, 4.858, 16.692], [-5.838, 5.534, 18.963], [-3.763, 3.733, 18.966], [-1.708, 1.956, 18.96], [-3.522, 6.883, 18.967], [-1.438, 5.084, 18.966], [0.629, 3.292, 18.973]]}, "structure_relaxed_in_r2scan": {"lattice_angstrom": [[4.659, 2.69, 0.0], [-6.212, 5.38, 0.0], [-0.514, 1.516, 36.298]], "species": ["Mo", "Mo", "Mo", "Mo", "Mo", "Mo", "Mo", "Mo", "Mo", "Mo", "Mo", "Mo", "Al", "Al", "Al", "Al", "Al", "N", "N", "N", "N", "N", "Al", "Al", "Al", "Al", "Al", "N", "N", "N", "N", "N", "Al", "Al", "Al", "Al", "Al", "N", "N", "N", "N", "N", "Al", "Al", "Al", "Al", "Al", "N", "N", "N", "N", "N", "Al", "Al", "Al", "Al", "Al", "N", "N", "N", "N", "N", "Al", "Al", "Al", "Al", "Al", "N", "N", "N", "N", "N", "Al", "Al", "Al", "Al", "Al", "N", "N", "N", "N", "N", "Al", "Al", "Al", "Al", "Al", "N", "N", "N", "N", "N", "Al", "Al", "Al", "Al", "Al", "N", "N", "N", "N", "N", "Mo", "Mo", "Mo", "Mo", "Mo", "Mo", "Mo", "Mo", "Mo", "Mo", "Mo", "Mo", "Mo", "Mo", "Mo", "Mo", "Mo", "Mo", "Mo", "Mo", "Mo", "Mo", "Mo", "Mo"], "cartesian_positions_angstrom": [[-0.767, 5.077, -15.112], [-3.11, 3.712, -15.115], [-5.202, 5.523, -15.114], [-2.853, 6.889, -15.108], [-1.031, 1.939, -15.085], [1.296, 3.284, -15.09], [-2.988, 5.269, -13.024], [1.45, 4.93, -12.908], [1.156, 1.634, -12.898], [-0.851, 3.528, -12.895], [-0.691, 6.639, -12.879], [3.459, 3.07, -12.858], [0.004, 5.381, -10.311], [-6.181, 5.39, -10.299], [-1.596, 2.673, -10.296], [1.543, 2.722, -10.316], [-3.11, 5.381, -10.283], [3.109, 3.576, -9.678], [-1.541, 6.284, -9.675], [-0.027, 3.585, -9.686], [1.556, 0.924, -9.666], [-3.118, 3.583, -9.632], [3.103, 3.585, -7.769], [-1.55, 6.282, -7.77], [-0.014, 3.589, -7.773], [1.549, 0.91, -7.767], [-3.114, 3.586, -7.75], [-3.108, 5.389, -7.174], [1.545, 2.701, -7.174], [-6.213, 5.384, -7.173], [-1.556, 2.686, -7.169], [-0.009, 5.377, -7.164], [-3.108, 5.384, -5.274], [-1.555, 2.69, -5.272], [-0.005, 5.38, -5.27], [-0.002, 0.002, -5.274], [1.548, 2.695, -5.275], [1.55, 0.9, -4.68], [-3.108, 3.589, -4.68], [-1.556, 6.279, -4.677], [3.103, 3.587, -4.678], [-0.003, 3.588, -4.676], [1.553, 0.897, -2.781], [-3.106, 3.586, -2.781], [-1.553, 6.276, -2.781], [3.106, 3.586, -2.781], [0.0, 3.586, -2.781], [-3.106, 5.38, -2.193], [-1.553, 2.69, -2.193], [0.0, 5.38, -2.193], [0.0, 0.0, -2.193], [1.553, 2.69, -2.193], [-3.106, 5.38, -0.294], [-1.553, 2.69, -0.294], [0.0, 5.38, -0.294], [0.0, 0.0, -0.294], [1.553, 2.69, -0.294], [1.553, 0.897, 0.294], [-3.106, 3.586, 0.294], [-1.553, 6.276, 0.294], [3.106, 3.586, 0.294], [0.0, 3.586, 0.294], [1.553, 0.897, 2.193], [-3.106, 3.586, 2.193], [-1.553, 6.276, 2.193], [3.106, 3.586, 2.193], [0.0, 3.586, 2.193], [-3.106, 5.38, 2.781], [-1.553, 2.69, 2.781], [0.0, 5.38, 2.781], [0.0, 0.0, 2.781], [1.553, 2.69, 2.781], [-3.103, 5.383, 4.676], [-1.554, 2.69, 4.677], [-0.001, 5.381, 4.675], [-0.002, 0.002, 4.684], [1.552, 2.695, 4.676], [1.556, 0.902, 5.263], [-3.107, 3.588, 5.268], [-1.55, 6.276, 5.279], [3.1, 3.591, 5.28], [-0.003, 3.59, 5.275], [1.548, 0.904, 7.154], [-3.104, 3.589, 7.158], [-0.003, 3.592, 7.171], [-1.542, 6.282, 7.181], [3.097, 3.589, 7.186], [0.005, 0.013, 7.734], [-3.112, 5.378, 7.75], [1.532, 2.687, 7.773], [-1.558, 2.705, 7.775], [0.021, 5.38, 7.782], [0.006, 0.006, 9.638], [-3.075, 5.401, 9.629], [1.541, 2.682, 9.679], [-1.559, 2.673, 9.669], [0.003, 5.398, 9.688], [-1.538, 6.304, 10.139], [3.098, 3.56, 10.155], [-4.653, 6.258, 10.282], [-0.029, 3.594, 10.345], [-3.073, 3.61, 10.386], [0.638, 1.638, 12.266], [-3.744, 5.146, 12.266], [-1.41, 6.54, 12.273], [0.765, 4.748, 12.332], [2.964, 3.105, 12.284], [-1.531, 3.51, 12.317], [-1.653, 1.914, 14.451], [-1.457, 5.003, 14.447], [-3.492, 6.816, 14.503], [-5.823, 5.48, 14.49], [0.68, 3.226, 14.474], [-3.788, 3.664, 14.49], [0.513, 1.665, 16.714], [-3.62, 5.252, 16.711], [-1.552, 3.448, 16.715], [2.853, 3.0, 16.724], [-1.298, 6.592, 16.732], [0.774, 4.808, 16.697], [-5.82, 5.473, 18.953], [-3.744, 3.675, 18.96], [-1.691, 1.891, 18.948], [-3.497, 6.821, 18.952], [-1.422, 5.026, 18.951], [0.646, 3.233, 18.957]]}}, {"contact_face": "(110)", "contact_strains_percent": [6.7, -4.4], "area_angstrom2": 50.1, "formula": "Al54Mo42N54", "electron_barrier_eV": 2.68, "hole_barrier_eV": 2.93, "interface_energy_J_per_m2": 2.75, "rough_electron_barrier_at_the_opposite_face_eV": 2.77, "k_mesh": [6, 4, 1], "largest_force_eV_per_angstrom": 0.055, "relaxation_settled": true, "thickest_mixed_layer_angstrom": 0.0, "contact_atoms": 42, "contact_atoms_over_3.6_angstrom_from_the_semiconductors": 28, "structure_from_the_learned_potential": {"lattice_angstrom": [[4.659, 2.69, 0.0], [-4.659, 8.069, 0.0], [1.342, -0.146, 36.067]], "species": ["Mo", "Mo", "Mo", "Mo", "Mo", "Mo", "Mo", "Mo", "Mo", "Mo", "Mo", "Mo", "Mo", "Mo", "Al", "Al", "Al", "Al", "Al", "Al", "N", "N", "N", "N", "N", "N", "Al", "Al", "Al", "Al", "Al", "Al", "N", "N", "N", "N", "N", "N", "Al", "Al", "Al", "Al", "Al", "Al", "N", "N", "N", "N", "N", "N", "Al", "Al", "Al", "Al", "Al", "Al", "N", "N", "N", "N", "N", "N", "Al", "Al", "Al", "Al", "Al", "Al", "N", "N", "N", "N", "N", "N", "Al", "Al", "Al", "Al", "Al", "Al", "N", "N", "N", "N", "N", "N", "Al", "Al", "Al", "Al", "Al", "Al", "N", "N", "N", "N", "N", "N", "Al", "Al", "Al", "Al", "Al", "Al", "N", "N", "N", "N", "N", "N", "Al", "Al", "Al", "Al", "Al", "Al", "N", "N", "N", "N", "N", "N", "Mo", "Mo", "Mo", "Mo", "Mo", "Mo", "Mo", "Mo", "Mo", "Mo", "Mo", "Mo", "Mo", "Mo", "Mo", "Mo", "Mo", "Mo", "Mo", "Mo", "Mo", "Mo", "Mo", "Mo", "Mo", "Mo", "Mo", "Mo"], "cartesian_positions_angstrom": [[-0.564, 4.838, -14.918], [2.795, 5.205, -14.9], [0.726, 7.162, -14.886], [1.457, 2.901, -14.839], [-2.613, 6.784, -14.838], [-1.261, 9.078, -14.792], [0.101, 0.604, -14.786], [-2.199, 4.627, -12.775], [1.184, 5.083, -12.759], [-0.965, 6.882, -12.695], [-0.165, 2.817, -12.674], [3.106, 3.177, -12.583], [0.338, 9.169, -12.567], [-2.952, 8.864, -12.529], [3.029, 5.373, -10.305], [1.513, 2.706, -10.301], [0.015, 0.033, -10.279], [-0.046, 5.362, -10.281], [-1.506, 8.095, -10.252], [-3.077, 5.385, -10.255], [3.085, 3.571, -9.705], [1.572, 0.912, -9.704], [0.04, 9.001, -9.679], [-0.048, 3.557, -9.68], [1.518, 6.271, -9.655], [-1.539, 6.3, -9.638], [3.1, 3.583, -7.756], [1.561, 0.903, -7.753], [-0.014, 3.575, -7.746], [0.016, 8.977, -7.741], [1.545, 6.269, -7.736], [-1.544, 6.281, -7.725], [0.005, 0.011, -7.191], [1.55, 2.69, -7.188], [-1.544, 8.083, -7.185], [3.098, 5.369, -7.177], [-3.102, 5.378, -7.176], [-0.002, 5.367, -7.17], [1.554, 8.069, -5.26], [-1.551, 8.074, -5.264], [3.105, 5.376, -5.263], [0.002, 5.375, -5.259], [0.002, 0.004, -5.267], [1.553, 2.69, -5.267], [0.001, 8.969, -4.69], [1.553, 0.897, -4.69], [1.554, 6.275, -4.686], [-1.552, 6.278, -4.689], [3.106, 3.583, -4.688], [-0.001, 3.582, -4.686], [0.0, 8.966, -2.781], [1.553, 0.897, -2.781], [1.553, 6.276, -2.781], [-1.553, 6.276, -2.781], [3.106, 3.586, -2.781], [0.0, 3.586, -2.781], [1.553, 8.069, -2.193], [-1.553, 8.069, -2.193], [3.106, 5.38, -2.193], [0.0, 5.38, -2.193], [0.0, 0.0, -2.193], [1.553, 2.69, -2.193], [1.553, 8.069, -0.294], [-1.553, 8.069, -0.294], [3.106, 5.38, -0.294], [0.0, 5.38, -0.294], [0.0, 0.0, -0.294], [1.553, 2.69, -0.294], [0.0, 8.966, 0.294], [1.553, 0.897, 0.294], [1.553, 6.276, 0.294], [-1.553, 6.276, 0.294], [3.106, 3.586, 0.294], [0.0, 3.586, 0.294], [0.0, 8.966, 2.193], [1.553, 0.897, 2.193], [1.553, 6.276, 2.193], [-1.553, 6.276, 2.193], [3.106, 3.586, 2.193], [0.0, 3.586, 2.193], [1.553, 8.069, 2.781], [-1.553, 8.069, 2.781], [3.106, 5.38, 2.781], [0.0, 5.38, 2.781], [0.0, 0.0, 2.781], [1.553, 2.69, 2.781], [1.554, 8.068, 4.674], [-1.553, 8.071, 4.678], [3.107, 5.378, 4.672], [0.0, 5.377, 4.674], [0.001, 0.002, 4.677], [1.554, 2.69, 4.673], [0.003, 8.967, 5.276], [1.551, 0.902, 5.281], [1.554, 6.271, 5.278], [-1.551, 6.272, 5.276], [3.102, 3.589, 5.285], [-0.001, 3.582, 5.285], [1.555, 6.271, 7.161], [-1.555, 6.274, 7.164], [-0.001, 8.967, 7.166], [0.003, 3.581, 7.171], [3.104, 3.589, 7.173], [1.55, 0.904, 7.174], [-1.556, 8.068, 7.751], [1.554, 8.053, 7.772], [4.652, 2.697, 7.773], [0.006, 5.369, 7.778], [-1.55, 2.693, 7.81], [1.554, 2.702, 7.81], [-1.56, 8.074, 9.637], [-0.031, 5.388, 9.642], [1.542, 8.068, 9.652], [0.001, 0.007, 9.661], [3.079, 5.394, 9.683], [1.554, 2.7, 9.697], [-0.004, 8.964, 10.171], [-1.561, 6.28, 10.189], [1.553, 0.894, 10.209], [1.522, 6.248, 10.322], [3.131, 3.609, 10.333], [0.001, 3.59, 10.352], [0.062, 8.932, 12.255], [0.732, 4.702, 12.261], [-0.501, 2.397, 12.273], [-1.349, 6.59, 12.288], [-3.16, 8.561, 12.302], [1.978, 6.972, 12.365], [2.884, 2.789, 12.371], [-0.858, 4.507, 14.464], [1.102, 2.582, 14.471], [2.458, 4.891, 14.471], [0.451, 6.816, 14.488], [4.432, 2.955, 14.502], [-2.885, 6.431, 14.516], [-1.559, 8.711, 14.524], [-1.233, 6.609, 16.748], [2.099, 7.0, 16.738], [0.769, 4.696, 16.722], [-3.222, 8.54, 16.747], [0.101, 8.918, 16.744], [-0.565, 2.389, 16.722], [2.764, 2.773, 16.738], [-2.899, 6.436, 18.989], [0.43, 6.821, 18.976], [-0.894, 4.507, 18.966], [4.437, 2.953, 18.982], [-1.56, 8.729, 18.991], [2.443, 4.882, 18.963], [1.114, 2.567, 18.972]]}, "structure_relaxed_in_r2scan": {"lattice_angstrom": [[4.659, 2.69, 0.0], [-4.659, 8.069, 0.0], [1.337, -0.173, 36.115]], "species": ["Mo", "Mo", "Mo", "Mo", "Mo", "Mo", "Mo", "Mo", "Mo", "Mo", "Mo", "Mo", "Mo", "Mo", "Al", "Al", "Al", "Al", "Al", "Al", "N", "N", "N", "N", "N", "N", "Al", "Al", "Al", "Al", "Al", "Al", "N", "N", "N", "N", "N", "N", "Al", "Al", "Al", "Al", "Al", "Al", "N", "N", "N", "N", "N", "N", "Al", "Al", "Al", "Al", "Al", "Al", "N", "N", "N", "N", "N", "N", "Al", "Al", "Al", "Al", "Al", "Al", "N", "N", "N", "N", "N", "N", "Al", "Al", "Al", "Al", "Al", "Al", "N", "N", "N", "N", "N", "N", "Al", "Al", "Al", "Al", "Al", "Al", "N", "N", "N", "N", "N", "N", "Al", "Al", "Al", "Al", "Al", "Al", "N", "N", "N", "N", "N", "N", "Al", "Al", "Al", "Al", "Al", "Al", "N", "N", "N", "N", "N", "N", "Mo", "Mo", "Mo", "Mo", "Mo", "Mo", "Mo", "Mo", "Mo", "Mo", "Mo", "Mo", "Mo", "Mo", "Mo", "Mo", "Mo", "Mo", "Mo", "Mo", "Mo", "Mo", "Mo", "Mo", "Mo", "Mo", "Mo", "Mo"], "cartesian_positions_angstrom": [[-0.573, 4.857, -14.993], [2.797, 5.243, -14.989], [0.719, 7.167, -14.958], [1.466, 2.954, -14.941], [-2.602, 6.797, -14.929], [-1.247, 9.109, -14.896], [0.114, 0.651, -14.907], [-2.233, 4.653, -12.848], [1.156, 5.093, -12.826], [-0.96, 6.926, -12.777], [-0.174, 2.82, -12.764], [3.104, 3.193, -12.69], [0.344, 9.244, -12.699], [-2.942, 8.897, -12.667], [3.037, 5.37, -10.322], [1.516, 2.699, -10.326], [0.008, 0.026, -10.3], [-0.036, 5.372, -10.294], [-1.525, 8.094, -10.277], [-3.095, 5.387, -10.277], [3.084, 3.578, -9.691], [1.562, 0.912, -9.683], [0.022, 8.993, -9.663], [-0.045, 3.568, -9.679], [1.524, 6.276, -9.644], [-1.548, 6.296, -9.641], [3.098, 3.582, -7.777], [1.558, 0.902, -7.771], [-0.014, 3.576, -7.77], [0.012, 8.974, -7.76], [1.548, 6.27, -7.753], [-1.545, 6.279, -7.75], [0.002, 0.009, -7.182], [1.548, 2.69, -7.18], [-1.547, 8.079, -7.175], [3.101, 5.369, -7.17], [-3.102, 5.38, -7.168], [-0.002, 5.368, -7.166], [1.554, 8.069, -5.268], [-1.551, 8.072, -5.272], [3.106, 5.375, -5.272], [-0.0, 5.375, -5.269], [0.0, 0.003, -5.275], [1.552, 2.689, -5.276], [0.001, 8.969, -4.682], [1.553, 0.897, -4.683], [1.553, 6.274, -4.68], [-1.552, 6.277, -4.681], [3.104, 3.583, -4.681], [-0.001, 3.583, -4.679], [0.0, 8.966, -2.781], [1.553, 0.897, -2.781], [1.553, 6.276, -2.781], [-1.553, 6.276, -2.781], [3.106, 3.586, -2.781], [0.0, 3.586, -2.781], [1.553, 8.069, -2.193], [-1.553, 8.069, -2.193], [3.106, 5.38, -2.193], [0.0, 5.38, -2.193], [0.0, 0.0, -2.193], [1.553, 2.69, -2.193], [1.553, 8.069, -0.294], [-1.553, 8.069, -0.294], [3.106, 5.38, -0.294], [0.0, 5.38, -0.294], [0.0, 0.0, -0.294], [1.553, 2.69, -0.294], [0.0, 8.966, 0.294], [1.553, 0.897, 0.294], [1.553, 6.276, 0.294], [-1.553, 6.276, 0.294], [3.106, 3.586, 0.294], [0.0, 3.586, 0.294], [0.0, 8.966, 2.193], [1.553, 0.897, 2.193], [1.553, 6.276, 2.193], [-1.553, 6.276, 2.193], [3.106, 3.586, 2.193], [0.0, 3.586, 2.193], [1.553, 8.069, 2.781], [-1.553, 8.069, 2.781], [3.106, 5.38, 2.781], [0.0, 5.38, 2.781], [0.0, 0.0, 2.781], [1.553, 2.69, 2.781], [1.554, 8.069, 4.681], [-1.553, 8.071, 4.684], [3.106, 5.378, 4.677], [0.001, 5.378, 4.679], [-0.001, 0.002, 4.683], [1.552, 2.69, 4.679], [0.003, 8.968, 5.265], [1.551, 0.901, 5.27], [1.555, 6.272, 5.271], [-1.549, 6.274, 5.267], [3.101, 3.589, 5.274], [-0.002, 3.584, 5.274], [1.56, 6.274, 7.168], [-1.55, 6.276, 7.167], [0.0, 8.968, 7.167], [0.003, 3.582, 7.171], [3.101, 3.587, 7.175], [1.547, 0.9, 7.174], [-1.556, 8.071, 7.729], [1.558, 8.062, 7.745], [4.648, 2.694, 7.748], [0.011, 5.371, 7.762], [-1.547, 2.691, 7.786], [1.549, 2.697, 7.78], [-1.554, 8.086, 9.632], [-0.008, 5.397, 9.651], [1.554, 8.088, 9.646], [-0.014, -0.002, 9.657], [3.089, 5.392, 9.687], [1.541, 2.689, 9.69], [0.0, 8.965, 10.156], [-1.541, 6.299, 10.172], [1.54, 0.88, 10.183], [1.553, 6.287, 10.283], [3.104, 3.587, 10.285], [0.003, 3.596, 10.336], [0.05, 8.931, 12.272], [0.698, 4.68, 12.334], [-0.461, 2.433, 12.338], [-1.391, 6.548, 12.27], [-3.139, 8.611, 12.29], [1.938, 6.935, 12.367], [2.911, 2.846, 12.367], [-0.877, 4.516, 14.495], [1.109, 2.588, 14.49], [2.455, 4.9, 14.505], [0.436, 6.818, 14.499], [4.44, 2.965, 14.505], [-2.897, 6.432, 14.517], [-1.552, 8.72, 14.521], [-1.239, 6.61, 16.722], [2.081, 6.998, 16.718], [0.761, 4.696, 16.71], [-3.211, 8.548, 16.722], [0.105, 8.925, 16.713], [-0.56, 2.396, 16.712], [2.784, 2.781, 16.72], [-2.896, 6.431, 18.958], [0.43, 6.822, 18.951], [-0.896, 4.512, 18.945], [4.434, 2.956, 18.948], [-1.562, 8.73, 18.957], [2.438, 4.889, 18.945], [1.11, 2.574, 18.946]]}}, {"contact_face": "(211)", "contact_strains_percent": [4.5, -1.4], "area_angstrom2": 25.1, "formula": "Al27Mo16N27", "electron_barrier_eV": 2.94, "hole_barrier_eV": 2.66, "interface_energy_J_per_m2": 3.11, "rough_electron_barrier_at_the_opposite_face_eV": 2.43, "k_mesh": [6, 6, 1], "largest_force_eV_per_angstrom": 0.074, "relaxation_settled": true, "thickest_mixed_layer_angstrom": 0.0, "contact_atoms": 16, "contact_atoms_over_3.6_angstrom_from_the_semiconductors": 8, "structure_from_the_learned_potential": {"lattice_angstrom": [[4.659, 2.69, 0.0], [-4.659, 2.69, 0.0], [-3.229, 0.955, 33.003]], "species": ["Mo", "Mo", "Mo", "Mo", "Al", "Al", "Al", "N", "N", "N", "Al", "Al", "Al", "N", "N", "N", "Al", "Al", "Al", "N", "N", "N", "Al", "Al", "Al", "N", "N", "N", "Al", "Al", "Al", "N", "N", "N", "Al", "Al", "Al", "N", "N", "N", "Al", "Al", "Al", "N", "N", "N", "Al", "Al", "Al", "N", "N", "N", "Al", "Al", "Al", "N", "N", "N", "Mo", "Mo", "Mo", "Mo", "Mo", "Mo", "Mo", "Mo", "Mo", "Mo", "Mo", "Mo"], "cartesian_positions_angstrom": [[-0.14, 0.993, -13.364], [-2.471, 2.337, -13.374], [2.549, 2.13, -12.405], [0.254, 3.45, -12.249], [-1.612, 2.646, -10.379], [0.01, 0.075, -10.373], [1.56, 2.686, -9.987], [-0.045, 3.614, -9.729], [-1.516, 0.913, -9.631], [-3.1, 3.546, -9.632], [-0.031, 3.604, -7.76], [-1.523, 0.912, -7.724], [-3.104, 3.554, -7.724], [1.545, 2.694, -7.234], [0.001, 5.37, -7.158], [-1.544, 2.694, -7.158], [-1.549, 2.692, -5.25], [0.001, -0.004, -5.25], [1.55, 2.692, -5.279], [1.553, 0.902, -4.695], [-1.558, 0.894, -4.695], [0.005, 3.583, -4.686], [1.553, 0.897, -2.781], [-1.553, 0.897, -2.781], [0.0, 3.586, -2.781], [-1.553, 2.69, -2.193], [0.0, 0.0, -2.193], [1.553, 2.69, -2.193], [-1.553, 2.69, -0.294], [0.0, 0.0, -0.294], [1.553, 2.69, -0.294], [1.553, 0.897, 0.294], [-1.553, 0.897, 0.294], [0.0, 3.586, 0.294], [1.553, 0.897, 2.193], [-1.553, 0.897, 2.193], [0.0, 3.586, 2.193], [-1.553, 2.69, 2.781], [0.0, 0.0, 2.781], [1.553, 2.69, 2.781], [-1.552, 2.689, 4.67], [-0.001, 0.002, 4.681], [1.555, 2.69, 4.67], [1.559, 0.898, 5.278], [-1.56, 0.9, 5.286], [0.002, 3.581, 5.277], [0.004, 3.572, 7.161], [-3.091, 3.59, 7.162], [-1.571, 0.907, 7.179], [-0.005, 0.003, 7.722], [1.548, 2.676, 7.81], [-1.542, 2.701, 7.81], [0.014, -0.009, 9.556], [1.516, 2.623, 9.714], [-1.514, 2.755, 9.714], [3.069, 3.607, 10.218], [-3.138, 3.518, 10.302], [0.042, 3.646, 10.305], [1.417, 4.564, 11.951], [3.71, 3.246, 12.144], [1.798, 1.664, 13.143], [-0.534, 3.0, 13.138], [2.109, 4.166, 14.449], [-0.197, 5.493, 14.52], [0.2, 2.574, 15.66], [-2.134, 3.926, 15.637], [2.88, 3.709, 17.067], [0.564, 5.063, 17.056], [0.99, 2.118, 18.264], [-1.347, 3.468, 18.272]]}, "structure_relaxed_in_r2scan": {"lattice_angstrom": [[4.659, 2.69, 0.0], [-4.659, 2.69, 0.0], [-3.394, 1.079, 33.173]], "species": ["Mo", "Mo", "Mo", "Mo", "Al", "Al", "Al", "N", "N", "N", "Al", "Al", "Al", "N", "N", "N", "Al", "Al", "Al", "N", "N", "N", "Al", "Al", "Al", "N", "N", "N", "Al", "Al", "Al", "N", "N", "N", "Al", "Al", "Al", "N", "N", "N", "Al", "Al", "Al", "N", "N", "N", "Al", "Al", "Al", "N", "N", "N", "Al", "Al", "Al", "N", "N", "N", "Mo", "Mo", "Mo", "Mo", "Mo", "Mo", "Mo", "Mo", "Mo", "Mo", "Mo", "Mo"], "cartesian_positions_angstrom": [[-0.135, 0.954, -13.451], [-2.464, 2.287, -13.463], [2.55, 2.08, -12.518], [0.264, 3.4, -12.38], [-1.617, 2.678, -10.372], [-0.027, 0.064, -10.385], [1.574, 2.677, -10.096], [-0.022, 3.602, -9.732], [-1.535, 0.931, -9.628], [-3.129, 3.55, -9.63], [-0.018, 3.598, -7.79], [-1.535, 0.911, -7.745], [-3.11, 3.563, -7.746], [1.545, 2.694, -7.202], [-0.004, 5.369, -7.158], [-1.545, 2.698, -7.159], [-1.549, 2.694, -5.264], [-0.002, -0.005, -5.263], [1.548, 2.692, -5.282], [1.552, 0.9, -4.686], [-1.557, 0.896, -4.686], [0.003, 3.585, -4.677], [1.553, 0.897, -2.781], [-1.553, 0.897, -2.781], [0.0, 3.586, -2.781], [-1.553, 2.69, -2.193], [0.0, 0.0, -2.193], [1.553, 2.69, -2.193], [-1.553, 2.69, -0.294], [0.0, 0.0, -0.294], [1.553, 2.69, -0.294], [1.553, 0.897, 0.294], [-1.553, 0.897, 0.294], [0.0, 3.586, 0.294], [1.553, 0.897, 2.193], [-1.553, 0.897, 2.193], [0.0, 3.586, 2.193], [-1.553, 2.69, 2.781], [0.0, 0.0, 2.781], [1.553, 2.69, 2.781], [-1.546, 2.687, 4.679], [0.005, -0.003, 4.693], [1.559, 2.686, 4.679], [1.566, 0.894, 5.268], [-1.554, 0.898, 5.27], [0.009, 3.576, 5.269], [0.015, 3.566, 7.172], [-3.08, 3.584, 7.171], [-1.56, 0.901, 7.175], [0.004, -0.001, 7.695], [1.565, 2.673, 7.786], [-1.532, 2.689, 7.786], [0.016, -0.008, 9.553], [1.536, 2.629, 9.719], [-1.509, 2.735, 9.721], [3.114, 3.582, 10.207], [-3.126, 3.511, 10.248], [0.056, 3.642, 10.244], [1.092, 4.742, 12.047], [3.551, 3.326, 12.18], [1.628, 1.783, 13.256], [-0.745, 3.056, 13.26], [1.939, 4.248, 14.545], [-0.361, 5.575, 14.634], [0.027, 2.654, 15.772], [-2.298, 4.015, 15.757], [2.715, 3.798, 17.139], [0.395, 5.14, 17.128], [0.82, 2.206, 18.341], [-1.533, 3.566, 18.344]]}}], "run_times": ["structure search with the learned potential PET-MAD, 4 runs (70 to 174 atoms): 241 to 729 s each on 16 vCPUs (AMD EPYC, Intel Xeon).", "r²SCAN relaxation in our DFT code, 4 runs (70 to 174 atoms): 100 to 637 s each on 16 vCPUs (AMD EPYC, Intel Xeon).", "r²SCAN single point in our DFT code (174 atoms): 1,065 s on 16 vCPUs (AMD EPYC).", "r²SCAN single point in our DFT code, 3 runs (70 to 150 atoms): 44 to 166 s each on 16 vCPUs (AMD EPYC)."]}